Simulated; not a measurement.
{"formula": "SrAuAl", "space_group": "P4/nmm", "property": "optical response and colour of a metal", "method": {"name": "r²SCAN", "program": "dft", "known_error": "In our tests on 21 metals, its reflectance near 633 nm missed the measured one by 4 percentage points in the median, but by 19 to 28 in copper, TiN and AuAl₂, and in an earlier test by 38 in VN."}, "notes": ["The spectrum is that of independent particles, without local fields or spin–orbit coupling. The free electrons' damping isn't calculated, but taken as 0.1 eV. The transitions between bands are smeared by 0.1 eV, and their lifetimes, which would smooth peaks and dips, are left out.", "A reflectance is a flat surface's at normal incidence, and the colour is that of its mirror reflection in daylight. They and ε are means over polarisations. The film is free-standing and has that mean ε, and the sunlight is AM1.5G. The sphere is far smaller than the wavelength, and a value for a range is a mean over photon energy. The dip is the lowest clear local minimum from 390 to 750 nm, and its place is only rough.", "r²SCAN puts the filled d bands of Au too high, so any transitions from them begin too low, in a true metal by some tenths of an eV.", "The lowest plasmon is taken as the first energy at which ε₁ rises through zero with an ε₂ under 2, or under 5 if that zero is sharp. The strongest peak of energy loss can lie far higher. Over 8 eV ε₁ often grazes zero, so the plasmon can be many eV wide, and another zero could have counted. Its energy hasn't been tested against measurement."], "caution": "The crystal's structure or ground state is in some doubt; see the notes after the results.", "structure": {"origin_choice": 2, "cell": {"a": 4.457, "c": 7.453}, "sites": [["Sr", "2c", 0.25, 0.25, 0.3417], ["Au", "2c", 0.25, 0.25, 0.8125], ["Al", "2a", 0.75, 0.25, 0]], "relaxed_in": "r²SCAN", "starting_structure": "a calculated one from the Alexandria database"}, "values": {"unscreened_plasma_energy_of_free_electrons_eV": 4.97, "least_unscreened_plasma_energy_over_polarisations_eV": 1.96, "polarisation_of_plasmon_and_onset": "across c", "lowest_plasmon_eV": 8.74, "interband_onset_eV": null, "reflectance_percent": {"450 nm": 64, "550 nm": 59, "633 nm": 57, "650 nm": 58}, "permittivity_at_633_nm": {"ε1": 2.1, "ε2": 16}, "dip_in_reflectance": {"wavelength_nm": 600, "reflectance_percent": 56}, "interband_ε2": {"0.5 eV": 21, "0.75 eV": 11, "1 eV": 12, "1.25 eV": 16, "1.5 eV": 15, "2 eV": 16, "3 eV": 6.9, "5 eV": 4.9}, "colour_CIELAB": {"L*": 81, "a*": 0, "b*": -5, "C*": 5}, "sunlight_absorbed_by_an_opaque_piece_percent": 39, "daylight_through_a_10_nm_film_percent": 23, "width_of_hyperbolic_range_eV": 0.33, "absorption_of_a_small_sphere_in_water_um2_per_um3": {"400 to 700 nm": 20, "700 to 1350 nm": 5.6}, "mean_interband_ε2_from_800_to_2500_nm": 14}, "ground_state": {"method": "r²SCAN", "program": "dft", "energy_above_hull_meV_per_atom": 18, "magnetic_order": "none"}, "notes_on_the_results": {"notes": ["The free electrons' plasma energy is 4.97 eV (5.9 across c and 2.0 along c). The plasmon is given for light polarised across c, where the crystal conducts best. That polarisation's ε₁ first rises through zero at 4.37 eV, but with an ε₂ of 3.4 that is too damped to count as a plasmon. With such a loss a zero counts only if its width is under a fifth of its energy, and this one's width is 1.95 eV. The lowest zero that is sharp, or has little loss, is the plasmon at 8.74 eV. By axis, the lowest plasmons are: none under 8 eV (a zero at 4.37 eV is too damped) across c and 3.80 eV (a zero at 0.51 eV is too damped) along c.", "Up to 8 eV, the mean ε₂ of the transitions between bands has local peaks of 21 at 2.3 eV and 5.1 at 5.1 eV. For light polarised across c, the ε₂ of the transitions between bands is already over 1 at 0.3 eV, the lowest energy that is looked at, so no onset is given. A clear window, in which it stays under 1 just above the plasmon, is looked for only where the plasmon lies under 5 eV.", "At 633 nm, by axis, ε is −7.2 + 12i across c and 20 + 22i along c. Depending on the polarisation, it reflects 60% across c and 51% along c, a contrast of 9 points.", "Between 0.5 and 5 eV, a small sphere of it in water absorbs with its most prominent peak at 3.68 eV, where its cross-section for each volume is 111 μm² per μm³ and ε is −2.8 + 2.9i for the polarisation that absorbs most. The sphere's plasmon needs ε₁ near −3.5 and a small ε₂.", "From 0.75 eV to 1.08 eV the crystal is hyperbolic: ε₁ is negative for one polarisation and positive for another, and in both larger in size than ε₂. The loss matters least at 0.92 eV, where ε is −30 + 15i across c and 15 + 11i along c. Its lower end is set by the positive ε₁, and just beyond it ε is 11 + 11i along c. Its upper end is set by the negative ε₁, and just beyond it ε is −16 + 17i across c.", "The remaining notes are on the crystal's structure and ground state.", "The crystal lies 18 meV per atom above another structure of this formula, one from Alexandria in space group P2_13."]}, "run_times": {"this_property": ["r²SCAN single point with independent-particle optics (6 atoms, 384 k-points, 192-point k-mesh for the optics, 86 bands, k·p interpolation between the k-points): 48 s on 4 vCPUs (AMD EPYC)."]}}